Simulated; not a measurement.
{"formula": "MnNb3O6", "space_group": "C2/m", "property": "magnetic ground state among collinear orders", "method": {"name": "r²SCAN", "program": "dft", "known_error": "On insulators without a U in our tests, it told rightly whether a magnet has a net moment or is an antiferromagnet in 124 of 135, missed measured ordered moments by 0.4 μB on average, and gave an order to 9 of 22 that really have none. Its competing phases and elements may have used any of our builds. Put on one zero, their energies agreed within 0.13 meV per atom in nine of ten, but about one magnetic run in fifty ended in another state."}, "notes": ["The moments are spins alone, and a site's is that within a sphere whose radius is about 0.4 of its atom's shortest bond.", "A label such as Nb2 counts that element's sites, in the structure's order."], "caution": "Some of these results are doubtful; see the notes after them.", "structure": {"cell": {"a": 9.658, "b": 10.143, "c": 6.545, "beta": 132.62}, "sites": [["Mn", "4i", 0.0276, 0, 0.2765], ["Nb", "4i", 0.4994, 0, 0.1971], ["Nb", "8j", 0.2217, 0.2761, 0.2192], ["O", "4g", 0, 0.1493, 0], ["O", "4h", 0, 0.1453, 0.5], ["O", "8j", 0.1899, 0.3633, 0.9121], ["O", "8j", 0.199, 0.3665, 0.4739]], "relaxed_in": "r²SCAN", "starting_structure": "a measured one from the Crystallography Open Database"}, "values": {"magnetic_order": "antiferromagnetic", "kind_of_order_is_decided_in_this_method": true, "net_moment_μB_per_formula_unit": 0.0, "site_moments_μB": {"Mn": [4.26, -4.26], "Nb2": [0.17, -0.17], "O1": [0.03, -0.03]}, "list_of_orders": [{"order": "the ground state's order (spins opposed in half of the Mn–Mn pairs at 3.28 Å, half at 6.19 Å and all at 7.10 Å)", "energy_meV_per_magnetic_atom": -17.2}, {"order": "spins opposed in half of the Mn–Mn pairs at 3.28 Å, half at 6.19 Å and none at 7.10 Å", "energy_meV_per_magnetic_atom": -15.7}, {"order": "spins opposed in none of the Mn–Mn pairs at 3.28 Å, all at 6.19 Å and none at 7.10 Å", "energy_meV_per_magnetic_atom": -5.7}, {"order": "spins opposed in none of the Mn–Mn pairs at 3.28 Å, half at 6.19 Å and all at 7.10 Å", "energy_meV_per_magnetic_atom": -5.5}, {"order": "parallel spins", "energy_meV_per_magnetic_atom": 0}, {"order": "spins opposed in all of the Mn–Mn pairs at 3.28 Å, half at 6.19 Å and all at 7.10 Å", "energy_meV_per_magnetic_atom": 21}]}, "ground_state": {"method": "r²SCAN", "program": "dft", "energy_above_hull_meV_per_atom": 28}, "notes_on_the_results": {"notes": ["By their coarse meshes of k-points, the list's energies can be several meV off.", "The crystal's relaxation began in space group Immm with 20 atoms in the primitive cell, and didn't keep that symmetry.", "Spins are parallel out to 3.28 Å, and opposed in all of the Mn–Mn pairs at 3.31 Å.", "This is the lowest state found from ten collinear starts. The list's distances and energies, per Mn, are from rougher runs with fewer k-points, on the structure to which parallel spins first relaxed. With the two compared states relaxed and with the full k-points, this state lies 17.7 meV per Mn below parallel spins. The list leaves out further states, from −0.4 up.", "Parallel spins gain 6.5 meV per Mn by a distortion that changes the crystal's symmetry, to which an opposed order led, and the comparison allows for that.", "Without a U, the gap in r²SCAN of a compound with moments on an open d shell can be several times too narrow."]}}